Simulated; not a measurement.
{"formula": "Hf2Mn3Al", "space_group": "R-3m", "property": "electric field gradients and quadrupole couplings", "method": {"name": "r²SCAN", "program": "dft", "known_error": "In our tests on 74 crystals, none a known magnet or with a U, 83 quadrupole couplings lay typically 10% from the measured ones, but small ones can be far off, and in four salts with nearly degenerate d orbitals Fe's Mössbauer splittings were mostly 1.6 to 3 times too large."}, "notes": ["The gradients are for atoms at rest. Vzz is the tensor's principal value of largest size. A coupling is the size of eQVzz/h, for the isotope's tabulated quadrupole moment Q (Stone, IAEA, INDC(NDS)-0833, 2021).", "Spin–orbit coupling is left out, which can move the gradients at and beside Hf. In our tests it moved some heavy elements' by next to nothing, and Bi's in Bi₂Se₃ by over half.", "The remaining notes are on the crystal's structure and ground state.", "r²SCAN can give a metal moments that are too large, or that the real one lacks, and can choose the wrong order.", "r²SCAN's large moments on Mn made several metals' volumes over 5% too large in our tests."], "caution": "Some of these results are doubtful; see the notes after them.", "values": {"sites": {"Hf": {"Vzz_1e21_V_per_m2": 4.31, "asymmetry": 0.94, "isotope": "177Hf", "quadrupole_coupling_size_MHz": 351, "highest_NQR_line_MHz": 68.1}, "Mn": {"Vzz_1e21_V_per_m2": 3.24, "asymmetry": 0.48, "isotope": "55Mn", "quadrupole_coupling_size_MHz": 25.9, "highest_NQR_line_MHz": 7.45}, "Al": {"Vzz_1e21_V_per_m2": -1.01, "asymmetry": 0.13, "Vzz_axis": "at 44° to its shortest bond (to Mn)", "isotope": "27Al", "quadrupole_coupling_size_MHz": 3.58, "highest_NQR_line_MHz": 1.07}}}, "structure": {"cell": {"a": 5.161, "c": 12.721}, "sites": [["Hf", "6c", 0, 0, 0.379], ["Mn", "9d", 0.5, 0, 0.5], ["Al", "3a", 0, 0, 0]], "relaxed_in": "r²SCAN", "starting_structure": "a calculated one from the Alexandria database"}, "ground_state": {"method": "r²SCAN", "program": "dft", "energy_above_hull_meV_per_atom": 14, "magnetic_order": "antiferromagnetic"}, "notes_on_the_results": {"notes": ["By Löwdin's projections, Al's p orbital along the axis of Vzz holds 0.96 electrons, and the two across it 0.94 each on average. These counts move charge from anions to cations, so they compare only between sites with like neighbours, and to about 0.03 electron. In our tests an imbalance of under 0.2 electron followed the gradient poorly.", "At Hf and Mn, a coarser mesh of k-points may change the gradient by up to a quarter, or by 0.04 × 10²¹ V/m² where it is small.", "The gradients are those of the magnetic state, whose order, uneven filling of the orbitals or slight distortion can give a site a gradient or an asymmetry that the structure's symmetry forbids. Where it makes a site's atoms differ, the largest is given. Vzz runs from −2.11 to +3.24 at Mn. An NQR line leaves out the hyperfine field of that order, which would split it.", "Where the asymmetry is near 1, Vzz's sign and axis say little.", "The remaining notes are on the crystal's structure and ground state.", "Another structure of this formula, one from OQMD in space group P6_3/mmc, lies 12 meV per atom below the crystal.", "A non-collinear magnetic order, of which none was calculated, is likely to be lower.", "In its magnetic order, a distortion strains the crystal by up to 2.1% and shifts atoms by up to 0.02 Å, which is averaged out in the structure that is given."]}, "run_times": {"this_property": ["r²SCAN single point with electric field gradients, 2 runs (12 atoms, spin-polarised): 56 s (480 k-points) and 81 s (1,014 k-points) on 16 vCPUs (AMD EPYC).", "r²SCAN single point (12 atoms, 480 k-points, spin-polarised): 50 s on 16 vCPUs (AMD EPYC).", "Together these used 50 vCPU-minutes."]}}